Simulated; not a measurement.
{"formula": "PaHTeBr", "space_group": "R3m", "property": "electric field gradients and quadrupole couplings", "method": {"name": "r²SCAN+rVV10", "program": "dft", "known_error": "In our tests on 74 crystals, none a known magnet or with a U, 83 quadrupole couplings lay typically 10% from the measured ones, but small ones can be far off, and in four salts with nearly degenerate d orbitals Fe's Mössbauer splittings were mostly 1.6 to 3 times too large."}, "notes": ["The gradients are for atoms at rest. Vzz is the tensor's principal value of largest size. A coupling is the size of eQVzz/h, for the isotope's tabulated quadrupole moment Q (Stone, IAEA, INDC(NDS)-0833, 2021).", "Spin–orbit coupling is left out, which can move the gradients at and beside Pa and Te. In our tests it moved some heavy elements' by next to nothing, and Bi's in Bi₂Se₃ by over half.", "The gradients are those of the magnetic state, whose order, uneven filling of the orbitals or slight distortion can give a site a gradient or an asymmetry that the structure's symmetry forbids. Where it makes a site's atoms differ, the largest is given. An NQR line leaves out the hyperfine field of that order, which would split it.", "Our tests had no ²H.", "The remaining notes are on the crystal's structure and ground state.", "Few compounds of Pa have been made, so a missing competing phase is likelier than usual.", "A partly filled 5f shell has several states in r²SCAN, and a calculation can end in one that is up to 0.1 eV per atom above the lowest, with another gap and another ranking of the magnetic orders. In our tests, r²SCAN's volumes for metals with moments on uranium, plutonium or americium ran from 6% too small to 15% too large.", "The ground state's moments on protactinium are the spins alone, without the orbital moments that spin–orbit coupling brings. The real moments on protactinium, and their order, may be quite different, and in many such metals they vanish.", "DFT can miss strong correlation in the 5f bands of protactinium, so the real states at the Fermi level may be quite different.", "r²SCAN+rVV10 can give a metal moments that are too large, or that the real one lacks, and can choose the wrong order."], "caution": "Some of these results are doubtful; see the notes after them.", "values": {"sites": {"Pa": {"Vzz_1e21_V_per_m2": null}, "H": {"Vzz_1e21_V_per_m2": -0.44, "asymmetry": 0.0, "isotope": "2H", "quadrupole_coupling_size_MHz": 0.03, "highest_NQR_line_MHz": 0.023}, "Te": {"Vzz_1e21_V_per_m2": 2.05, "asymmetry": 0.0}, "Br": {"Vzz_1e21_V_per_m2": 1.42, "asymmetry": 0.0, "Vzz_axis": "along c", "isotope": "79Br", "quadrupole_coupling_size_MHz": 10.6, "highest_NQR_line_MHz": 5.29}}}, "structure": {"cell": {"a": 3.993, "c": 21.622}, "sites": [["Pa", "3a", 0, 0, 0], ["H", "3a", 0, 0, 0.3302], ["Te", "3a", 0, 0, 0.7595], ["Br", "3a", 0, 0, 0.5762]], "relaxed_in": "r²SCAN+rVV10", "starting_structure": "a calculated one from the Alexandria database"}, "ground_state": {"method": "r²SCAN+rVV10", "program": "dft", "energy_above_hull_meV_per_atom": 4, "magnetic_order": "ferromagnetic", "kind_of_order_is_decided_in_this_method": false}, "notes_on_the_results": {"notes": ["In 10²¹ V/m², Vzz comes out as +37.8 (asymmetry 0.00) at Pa. That isn't given as a value, since the f shell may be partly filled, and this calculation can't be relied on for which of its orbitals are filled.", "By Löwdin's projections, Br's p orbital along the axis of Vzz holds 1.72 electrons, and the two across it 1.73 each on average. These counts move charge from anions to cations, so they compare only between sites with like neighbours, and to about 0.03 electron. In our tests an imbalance of under 0.2 electron followed the gradient poorly.", "At H and Te, a coarser mesh of k-points may change the gradient by up to a quarter, or by 0.04 × 10²¹ V/m² where it is small.", "The remaining notes are on the crystal's structure and ground state.", "The magnetic order is undecided, since the lowest states are too close to rank with confidence.", "Spin–orbit coupling takes the ground state's density of states at the Fermi level from 0.55 to 0.36 per eV per atom. So large a change may come from a sharp peak, and is then unreliable."]}, "run_times": {"this_property": ["r²SCAN+rVV10 single point with electric field gradients, 2 runs (4 atoms, spin-polarised): 1.9 min (4,624 k-points) and 2.9 min (10,976 k-points) on 16 vCPUs (Intel Xeon).", "r²SCAN+rVV10 single point (4 atoms, 3,136 k-points, spin-polarised): 73 s on 16 vCPUs (Intel Xeon).", "Together these used 96 vCPU-minutes."]}}